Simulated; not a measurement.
{"formula": "CuCdPdO4", "space_group": "Imma", "property": "magnetic ordering temperature, exchange couplings and magnons", "method": {"name": "r²SCAN+U (U = 3 eV on Cu) fit to collinear orders' energies, with a classical Monte Carlo", "program": "The DFT code and UppASD 6.0.2", "known_error": "Our tests had too few crystals with such spins to give its error."}, "notes": ["These values belong to the calculated collinear order, which may well not be the real one, and another order would have others.", "The couplings are from the energies of collinear orders, with the relaxed crystal held. 15 runs were made, in cells of up to 28 atoms. The k-meshes have 63 to 125 points.", "Without a U, this fit gave KCuF₃ five times its measured temperature, so with spins on Cu its temperatures may be far too high.", "The model leaves out anisotropy, which can hold a collinear order against a small gain.", "The Curie–Weiss temperature is much rougher than an ordering temperature, and can have the wrong sign where couplings compete.", "A coupling's neighbours are the number of such pairs that an atom of its first site has, on average.", "With the same couplings, quantum spins S would have mean-field and Curie–Weiss temperatures (S + 1)/S times as large as these classical ones.", "With a U the couplings and magnons may still be too strong. Classical spins order too low, which can hide that in the temperature.", "The remaining notes are on the crystal's structure and ground state.", "In our tests on ten oxides and oxychlorides of divalent Cu, the gap in r²SCAN with a U missed measured ones by 0.4 eV on average, and was from 1.0 too narrow to 0.4 too wide.", "r²SCAN+U can choose the wrong magnetic order, or give one to a crystal that really has none.", "Where Cu is beyond divalent, the gap and the moments can be false: r²SCAN with a U gave both to LaCuO₃, whose films are paramagnetic metals (Wang et al., arXiv:2504.07369, 2025)."], "caution": "Some of these results are doubtful; see the notes after them.", "structure": {"cell": {"a": 5.793, "b": 6.117, "c": 9.525}, "sites": [["Cu", "4c", 0.25, 0.25, 0.25], ["Cd", "4e", 0, 0.25, 0.6584], ["Pd", "4a", 0, 0, 0], ["O", "8h", 0, 0.0377, 0.2099], ["O", "8i", 0.2242, 0.25, 0.9962]], "relaxed_in": "r²SCAN+U (U = 3 eV on Cu)", "starting_structure": "a calculated one from the Alexandria database"}, "values": {"neel_temperature_K": null, "mean_field_temperature_K": null, "curie_weiss_temperature_K": -2.4, "model_keeps_the_order": false, "magnon_bandwidth_meV": null, "mean_spins_with_what_they_induce_μB": {"Cu": 1.0}, "chief_couplings": [{"pair": "Cu–Cu", "distance_Å": 2.9, "neighbours": 2, "spins": "half opposed", "J_meV": 2.96}, {"pair": "Cu–Cu", "distance_Å": 5.79, "neighbours": 2, "spins": "opposed", "J_meV": -2.71}, {"pair": "Cu–Cu", "distance_Å": 6.12, "neighbours": 2, "spins": "opposed", "J_meV": -1.08}, {"pair": "Cu–Cu", "distance_Å": 6.36, "neighbours": 4, "spins": "half opposed", "J_meV": 0.24}, {"pair": "Cu–Cu", "distance_Å": 6.36, "neighbours": 4, "spins": "half opposed", "J_meV": 0.08}, {"pair": "Cu–Cu", "distance_Å": 6.77, "neighbours": 4, "spins": "half opposed", "J_meV": -0.06}]}, "ground_state": {"method": "r²SCAN+U", "program": "dft", "energy_above_hull_meV_per_atom": 14, "magnetic_order": "antiferromagnetic"}, "notes_on_the_results": {"notes": ["They are fitted to E = −Σ J e·e over pairs of unit vectors, so a positive J favours parallel spins. There are 7 couplings, out to 6.8 Å, which take in those of longer bonds. Of the couplings, 1 is too small to tell from none, and taken as none. The fit misses the energies by 0.05 meV per spin, where those energies span 11 meV per spin.", "All of one atom's couplings add up to: Cu +7.58 meV. In such a sum each counts as positive where it favours this order. In the model, parallel spins lie 4.1 meV per spin above this order, with the structure held.", "Cooled in UppASD, the model ends in a spiral or canted state, 0.44 meV per spin below this order. That gain is 10.4% of the cooled state's energy. In that state the Cu–Cu pairs at 2.90 Å that are opposed in this order have a mean cosine of +0.28, and the Cu–Cu pairs at 2.90 Å that are parallel in this order have a mean cosine of +0.28.", "In a classical Monte Carlo (UppASD) the cooled state orders at 13 K, against 33 K in mean field. Since that state isn't the collinear order that was calculated, neither of its temperatures is given as a value. In one direction its order has next to no stiffness, since its layers or chains are hardly coupled or since couplings cancel, and a lone layer or chain of such spins never quite orders. So the Monte Carlo's figure is only an estimate: the temperature at which the order spreads across the finite sample that was simulated, or across one of its layers. Whether and where the real crystal orders would depend on its anisotropy and on quantum fluctuations, which are left out."]}, "run_times": {"this_property": ["r²SCAN+U single point, 14 runs (spin-polarised): from 6 s (14 atoms, 5×5×5 k-mesh) to 32 s (28 atoms, 64 k-points) on 16 vCPUs, summing to 3.4 min.", "r²SCAN+U single point (14 atoms, 5×5×5 k-mesh, spin-polarised): 12 s on 4 vCPUs (AMD EPYC).", "UppASD, classical Heisenberg Monte Carlo temperature scan with the model's ground state (4 spins and 36 couplings per cell, supercells of some thousands of spins): 66 s on 16 vCPUs (Intel Xeon).", "Together these used 72 vCPU-minutes."]}}